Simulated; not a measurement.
{"formula": "Pd9Pt2Bi", "space_group": "P4/mmm", "property": "magnetic ground state among collinear orders", "method": {"name": "r²SCAN", "program": "dft", "known_error": "On metals with no moment on V to Ni or in an f shell in our tests, it told rightly whether a magnet has a net moment or is an antiferromagnet in 4 of 7, gave moments to 7 of 18 that have no magnetic order, and made weak magnets' moments several times too large. Its competing phases and elements may have used any of our builds. Put on one zero, their energies agreed within 0.13 meV per atom in nine of ten, but about one magnetic run in fifty ended in another state."}, "notes": ["The moments are spins alone, and a site's is that within a sphere whose radius is about 0.4 of its atom's shortest bond.", "A label such as Pd2 counts that element's sites, in the structure's order.", "The values with spin–orbit coupling rest on a further run, with no atom moved and the spins started along c. All the others leave it out.", "The magnetic orders were compared without spin–orbit coupling, which is strong on Pt, and can change which is lowest."], "caution": "Some of these results are doubtful; see the notes after them.", "structure": {"cell": {"a": 4.006, "c": 11.743}, "sites": [["Pd", "1a", 0, 0, 0], ["Pd", "2e", 0, 0.5, 0.5], ["Pd", "2g", 0, 0, 0.3375], ["Pd", "4i", 0, 0.5, 0.1756], ["Pt", "2h", 0.5, 0.5, 0.3419], ["Bi", "1c", 0.5, 0.5, 0]], "relaxed_in": "r²SCAN", "starting_structure": "a calculated one from the Alexandria database"}, "values": {"magnetic_order": "ferromagnetic", "kind_of_order_is_decided_in_this_method": false, "net_moment_μB_per_formula_unit": 2.44, "magnetisation_T": 0.15, "site_moments_μB": {"Pd2": 0.37, "Pd3": 0.31, "Pd4": 0.1, "Pt": 0.38}, "spin_polarisation_at_fermi_level_percent": -36, "with_spin_orbit": {"sizes_of_spin_moments_μB": {"Pd": {"from": 0.01, "to": 0.14}, "Pt": 0.14}, "net_spin_moment_μB_per_formula_unit": 0.96}, "without_it_on_the_same_k_points": {"sizes_of_spin_moments_μB": {"Pd": {"from": 0.03, "to": 0.37}, "Pt": 0.38}, "net_spin_moment_μB_per_formula_unit": 2.51}, "list_of_orders": [{"order": "spins opposed in all of the Pd3–Pd3 pairs at 7.93 Å", "energy_meV_per_magnetic_atom": 0.0}, {"order": "parallel spins", "energy_meV_per_magnetic_atom": 0}, {"order": "no moments", "energy_meV_per_magnetic_atom": 5.5}]}, "ground_state": {"method": "r²SCAN", "program": "dft", "energy_above_hull_meV_per_atom": 26}, "notes_on_the_results": {"notes": ["By their coarse meshes of k-points, the list's energies can be several meV off.", "The polarisation is averaged over about 0.1 eV, and is negative since it favours the minority spin.", "The magnetic order is undecided, since the lowest states are too close to rank with confidence. One of them has opposed spins and no net moment, and the values are for another. DFT often gives a metal weak moments that the real one lacks, so this one's may not be real.", "No state is clearly lower than this one, of those found from 34 collinear starts. The list's distances and energies, per magnetic atom, are from rougher runs with fewer k-points, on the structure relaxed from parallel spins. With the two compared states relaxed and with the full k-points, the best other state lies 0.3 meV per magnetic atom lower. That is so slight that parallel spins are shown by convention. The atoms that count as magnetic here are 4/9 of the Pd and all of the Pt.", "Spin–orbit coupling takes the ground state's density of states at the Fermi level from 1.00 to 1.24 per eV per atom. So large a change may come from a sharp peak, and is then unreliable."]}}